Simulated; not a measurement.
{"material": "amorphous Ge₀.₇Sm₀.₃O₁.₈₅ on GaN", "family": "amorphous insulators on GaN and silicon carbide", "design": {"channel": "GaN", "host": "Ge", "guest": "Sm", "share": 0.3, "nitrogen": 0}, "what": "one cell of amorphous Ge₀.₇Sm₀.₃O₁.₈₅", "formula": "Sm12Ge28O74", "method": "Quenched from the melt with the learned potential PET-MAD, which also gave the vibrations, and relaxed with its cell in r²SCAN (our DFT code). The gap with vibrations is from one snapshot, so its difference from the gap at rest is noisy. A gap is at Γ. It passes over one filled level for every 20 anions, and up to as many empty ones that are spread over fewer than ten atoms. The optical permittivity is from r²SCAN in VASP.", "check_against_measurements": {"summary": "Barriers for holes were compared with 18 photoemission values from three groups, mostly of simple oxides on GaN. A change of insulator within one group's values was 0.63 eV off, against 1.03 eV for predicting no change, but among the metal oxides alone it was hardly better than predicting no change. Barriers for electrons failed the same check (1.6 eV off, no better than no change), and oxynitrides, the interface's own dipole and the other properties are unchecked.", "properties": {"barrier for holes": {"bar": "missed, with an error in a change of 0.63 eV, where 0.5 was allowed and predicting no change gives 1.03", "least_change_taken_as_resolved": "0.65 eV"}}, "failed": {"barrier for electrons": "an error in a change of 1.63 eV, against a bar of 0.50 and 1.60 for predicting no change"}}, "known_limit": "Against 12 measured cases on GaN and SiC, ten of this method's conduction edges were within about 0.8 eV, as often high as low. MgO's was about 3 eV too low, and that of an oxide of Al and Ti 1.5 eV too high. So a change in the barrier for electrons between insulators was no better than predicting none. Where our DFT code holds a lanthanide's 4f shell in the core, it uses pslibrary's PAW files with an added f projector. That projector was set by agreement with VASP, so a repeat in VASP isn't wholly independent.", "caveats": ["The learned potential treated Sm as Y. DFT has Sm with its 4f shell in the core, so the edges leave out any 4f levels.", "By our own rule, a cell is partly crystallised if its cations' strongest Bragg peak is over half a perfect crystal's. Glassy ones have 0.15 to 0.4 of it, and some lie between.", "The hybrid's gaps of these glasses can miss those of real films by about 2 eV either way. Silica's is 9.9 eV against a measured 8.9 (Afanas'ev and Stesmans, 2000), and MgO's barriers on GaN are 2.3 eV for holes and 0.1 for electrons, against a measured 1.2 and 2.8 (Supardan and colleagues, 2019)."], "quench_ps": 15.0, "partly_crystallised": false, "density_g_cm3": 4.84, "optical_permittivity_zz": 3.038, "gap_ev": {"r2scan": 3.588, "hse06": 4.7, "dielectric_dependent_pbe0": 6.242, "dielectric_dependent_pbe0_with_vibrations": 5.764}, "cations": {"Ge": {"anions_around": 4.25, "median_bond_angstrom": 1.776}, "Sm": {"anions_around": 6.833, "median_bond_angstrom": 2.402}}, "largest_force_left_ev_angstrom": 0.035, "structure_from_learned_potential": {"lattice_angstrom": [[11.971, 0.0, 0.0], [0.0, 11.971, 0.0], [0.0, 0.0, 11.971]], "sites_fractional": [["Sm", 0.6326, 0.6346, 0.664], ["Ge", 0.5649, 0.6613, 0.9845], ["Ge", 0.0831, 0.0755, 0.1504], ["Ge", 0.5236, 0.1053, 0.2391], ["Ge", 0.1859, 0.7071, 0.1817], ["O", 0.3211, 0.4005, 0.0297], ["O", 0.7071, 0.0324, 0.0396], ["O", 0.3924, 0.9642, 0.9247], ["Ge", 0.3242, 0.5471, 0.024], ["O", 0.4778, 0.9941, 0.6137], ["O", 0.7181, 0.9022, 0.3812], ["O", 0.2917, 0.2778, 0.8255], ["Ge", 0.564, 0.7298, 0.3972], ["O", 0.264, 0.5186, 0.4842], ["O", 0.406, 0.2068, 0.0381], ["O", 0.0304, 0.9647, 0.0656], ["O", 0.4113, 0.136, 0.4951], ["O", 0.2842, 0.5996, 0.8928], ["O", 0.5097, 0.9956, 0.1474], ["Ge", 0.1828, 0.9403, 0.7305], ["O", 0.655, 0.6746, 0.4915], ["Sm", 0.9902, 0.48, 0.0343], ["Ge", 0.9318, 0.6902, 0.2227], ["Ge", 0.7297, 0.0457, 0.4399], ["O", 0.5501, 0.6528, 0.841], ["O", 0.0975, 0.9195, 0.3773], ["Sm", 0.8879, 0.2912, 0.4985], ["O", 0.8436, 0.8623, 0.9877], ["O", 0.0683, 0.3574, 0.4877], ["Ge", 0.1584, 0.5775, 0.8159], ["O", 0.1713, 0.7855, 0.0599], ["Sm", 0.0078, 0.7892, 0.964], ["Ge", 0.207, 0.3815, 0.4756], ["O", 0.3877, 0.661, 0.6127], ["O", 0.0995, 0.1767, 0.2626], ["O", 0.8102, 0.6092, 0.7089], ["O", 0.1937, 0.7598, 0.5029], ["Sm", 0.2372, 0.9615, 0.0078], ["O", 0.2733, 0.3319, 0.3459], ["Sm", 0.8734, 0.0414, 0.9899], ["O", 0.4883, 0.2066, 0.8327], ["Ge", 0.8152, 0.476, 0.7537], ["O", 0.6008, 0.8125, 0.6853], ["Ge", 0.5885, 0.3695, 0.5365], ["Ge", 0.6866, 0.6014, 0.2107], ["O", 0.5937, 0.9907, 0.8085], ["O", 0.1251, 0.9105, 0.8611], ["O", 0.0448, 0.6093, 0.8986], ["O", 0.8953, 0.1615, 0.6278], ["Ge", 0.2321, 0.9107, 0.3174], ["Ge", 0.8652, 0.8832, 0.3783], ["O", 0.8818, 0.0259, 0.4065], ["O", 0.6709, 0.274, 0.9105], ["O", 0.3001, 0.8428, 0.7124], ["O", 0.8451, 0.3488, 0.0868], ["O", 0.7232, 0.3949, 0.4915], ["Ge", 0.8024, 0.3166, 0.9541], ["O", 0.0726, 0.3728, 0.1646], ["O", 0.517, 0.3267, 0.4124], ["O", 0.2459, 0.0651, 0.7147], ["O", 0.4535, 0.6025, 0.0606], ["O", 0.6711, 0.4386, 0.7409], ["O", 0.6895, 0.639, 0.0644], ["O", 0.1773, 0.1382, 0.0516], ["O", 0.1666, 0.4539, 0.7374], ["O", 0.8754, 0.827, 0.2396], ["O", 0.7134, 0.0158, 0.5853], ["O", 0.1513, 0.6744, 0.708], ["Ge", 0.9373, 0.2349, 0.7401], ["Ge", 0.0743, 0.8468, 0.5024], ["Ge", 0.5817, 0.3281, 0.7978], ["O", 0.3969, 0.1807, 0.2727], ["O", 0.2279, 0.5745, 0.133], ["O", 0.8976, 0.3729, 0.6876], ["O", 0.8873, 0.3086, 0.3128], ["O", 0.3159, 0.974, 0.4142], ["O", 0.2779, 0.7791, 0.2698], ["Ge", 0.6126, 0.9565, 0.6677], ["Sm", 0.4741, 0.8372, 0.8258], ["Ge", 0.2598, 0.7276, 0.6285], ["Sm", 0.3797, 0.17, 0.6754], ["O", 0.9536, 0.6577, 0.084], ["O", 0.6196, 0.202, 0.1957], ["O", 0.9448, 0.1504, 0.129], ["O", 0.8269, 0.5968, 0.2639], ["O", 0.0758, 0.9123, 0.6324], ["O", 0.5122, 0.4931, 0.5733], ["O", 0.7334, 0.1895, 0.4297], ["O", 0.4906, 0.8456, 0.4419], ["O", 0.0811, 0.228, 0.7538], ["O", 0.4855, 0.4115, 0.8757], ["Ge", 0.4545, 0.9885, 0.4627], ["Ge", 0.3862, 0.2513, 0.4093], ["Ge", 0.4021, 0.5638, 0.5], ["Sm", 0.5371, 0.0775, 0.9717], ["O", 0.0695, 0.6841, 0.2735], ["O", 0.5556, 0.2812, 0.6517], ["O", 0.5653, 0.0495, 0.3756], ["O", 0.9387, 0.7959, 0.4723], ["O", 0.4536, 0.6269, 0.3812], ["O", 0.5596, 0.809, 0.9943], ["O", 0.0972, 0.3769, 0.941], ["Ge", 0.3969, 0.3041, 0.93], ["Ge", 0.1564, 0.3326, 0.8203], ["O", 0.6279, 0.4771, 0.2371], ["O", 0.3123, 0.3043, 0.5486], ["Ge", 0.9846, 0.2688, 0.215], ["Sm", 0.256, 0.2675, 0.1589], ["Sm", 0.6924, 0.867, 0.1053], ["Sm", 0.6989, 0.3226, 0.2951], ["O", 0.2105, 0.9903, 0.1969], ["O", 0.882, 0.2089, 0.8784], ["O", 0.6227, 0.7291, 0.2572], ["O", 0.8476, 0.4474, 0.8959]]}, "structure_after_r2scan": {"lattice_angstrom": [[11.768, -0.185, -0.277], [-0.185, 12.434, -0.272], [-0.277, -0.272, 11.789]], "sites_fractional": [["Sm", 0.6589, 0.6472, 0.6793], ["Ge", 0.5561, 0.6709, 0.9843], ["Ge", 0.0689, 0.0752, 0.1305], ["Ge", 0.4917, 0.0935, 0.239], ["Ge", 0.1874, 0.7163, 0.1811], ["O", 0.3274, 0.4129, 0.0357], ["O", 0.7032, 0.0233, 0.0547], ["O", 0.4106, 0.9842, 0.8912], ["Ge", 0.3256, 0.5521, 0.0272], ["O", 0.4924, 0.9898, 0.6311], ["O", 0.7281, 0.9199, 0.3222], ["O", 0.2962, 0.2846, 0.8282], ["Ge", 0.5525, 0.727, 0.4042], ["O", 0.27, 0.5026, 0.508], ["O", 0.4053, 0.2254, 0.0439], ["O", 0.0119, 0.9648, 0.0461], ["O", 0.4345, 0.132, 0.5051], ["O", 0.2943, 0.5995, 0.8917], ["O", 0.4439, 0.007, 0.1274], ["Ge", 0.1793, 0.9329, 0.7288], ["O", 0.651, 0.6849, 0.5017], ["Sm", 0.0171, 0.4917, 0.054], ["Ge", 0.9311, 0.6982, 0.2153], ["Ge", 0.7249, 0.0412, 0.4177], ["O", 0.5473, 0.6561, 0.8377], ["O", 0.0869, 0.9139, 0.3872], ["Sm", 0.889, 0.2761, 0.492], ["O", 0.8261, 0.8526, 0.9644], ["O", 0.0689, 0.3492, 0.494], ["Ge", 0.1626, 0.5743, 0.8132], ["O", 0.1738, 0.7916, 0.0619], ["Sm", 0.0036, 0.7902, 0.9506], ["Ge", 0.2097, 0.3701, 0.4843], ["O", 0.3867, 0.6659, 0.6172], ["O", 0.0819, 0.1736, 0.2487], ["O", 0.8399, 0.6026, 0.7218], ["O", 0.1715, 0.7401, 0.495], ["Sm", 0.2674, 0.9652, 0.0215], ["O", 0.2748, 0.3267, 0.3557], ["Sm", 0.8435, 0.0304, 0.9469], ["O", 0.4967, 0.2211, 0.8426], ["Ge", 0.833, 0.474, 0.7629], ["O", 0.6279, 0.8315, 0.7108], ["Ge", 0.5912, 0.3732, 0.5459], ["Ge", 0.6793, 0.6042, 0.2117], ["O", 0.6786, 0.037, 0.8036], ["O", 0.1439, 0.9026, 0.864], ["O", 0.0557, 0.6036, 0.9016], ["O", 0.881, 0.1546, 0.63], ["Ge", 0.2208, 0.9186, 0.324], ["Ge", 0.8774, 0.9006, 0.3582], ["O", 0.8854, 0.0345, 0.4098], ["O", 0.6832, 0.2882, 0.9239], ["O", 0.2925, 0.8404, 0.6959], ["O", 0.8661, 0.3542, 0.096], ["O", 0.7246, 0.3865, 0.4922], ["Ge", 0.8251, 0.3205, 0.9572], ["O", 0.0763, 0.3694, 0.1822], ["O", 0.51, 0.325, 0.4209], ["O", 0.2292, 0.056, 0.6988], ["O", 0.4552, 0.6126, 0.0705], ["O", 0.6833, 0.4465, 0.7556], ["O", 0.6839, 0.6495, 0.0678], ["O", 0.1814, 0.1264, 0.0482], ["O", 0.1639, 0.4483, 0.7419], ["O", 0.8959, 0.8363, 0.2216], ["O", 0.7074, 0.9799, 0.5483], ["O", 0.1506, 0.6631, 0.7046], ["Ge", 0.9363, 0.2353, 0.7382], ["Ge", 0.0601, 0.8316, 0.5014], ["Ge", 0.5914, 0.3389, 0.8089], ["O", 0.3765, 0.1704, 0.2846], ["O", 0.2208, 0.5843, 0.1271], ["O", 0.9001, 0.3678, 0.6907], ["O", 0.8737, 0.2892, 0.3013], ["O", 0.31, 0.9718, 0.4338], ["O", 0.2768, 0.7933, 0.2782], ["Ge", 0.6419, 0.9681, 0.6756], ["Sm", 0.4675, 0.8347, 0.8073], ["Ge", 0.2504, 0.7186, 0.6201], ["Sm", 0.3802, 0.157, 0.6893], ["O", 0.9437, 0.664, 0.0738], ["O", 0.5938, 0.1795, 0.1881], ["O", 0.9369, 0.1545, 0.0933], ["O", 0.8239, 0.6172, 0.2667], ["O", 0.0601, 0.8869, 0.6391], ["O", 0.5244, 0.4989, 0.5813], ["O", 0.7167, 0.1785, 0.4204], ["O", 0.4869, 0.8428, 0.4503], ["O", 0.0832, 0.231, 0.7487], ["O", 0.4972, 0.4196, 0.8881], ["Ge", 0.4573, 0.983, 0.4738], ["Ge", 0.383, 0.24, 0.4238], ["Ge", 0.407, 0.5602, 0.5122], ["Sm", 0.5443, 0.0992, 0.9827], ["O", 0.0713, 0.6809, 0.267], ["O", 0.56, 0.2919, 0.6604], ["O", 0.5491, 0.0256, 0.3599], ["O", 0.9181, 0.8003, 0.4543], ["O", 0.4426, 0.6212, 0.3891], ["O", 0.5427, 0.8117, 0.9966], ["O", 0.1075, 0.3691, 0.954], ["Ge", 0.4038, 0.3182, 0.9384], ["Ge", 0.1588, 0.3344, 0.8253], ["O", 0.6335, 0.4766, 0.2283], ["O", 0.3084, 0.284, 0.556], ["Ge", 0.9697, 0.267, 0.1952], ["Sm", 0.2454, 0.2736, 0.1594], ["Sm", 0.7049, 0.8598, 0.1106], ["Sm", 0.6807, 0.316, 0.2898], ["O", 0.191, 0.9901, 0.2047], ["O", 0.8881, 0.2159, 0.876], ["O", 0.6097, 0.7205, 0.2656], ["O", 0.8701, 0.447, 0.9062]]}, "run_times": ["r²SCAN and HSE06 on the channel's crystal in our DFT code (4 atoms): 11 s on 16 vCPUs (Intel Xeon).", "melt, quench and vibrations of the glass with PET-MAD, 6 runs (114 atoms): 2,715 to 2,934 s each on 4 vCPUs (AMD EPYC).", "r²SCAN relaxation of the glass in our DFT code, 6 runs (114 atoms): 329 to 1,053 s each on 16 vCPUs (Intel Xeon).", "levels of the glass in our DFT code, once with HSE06 and twice with dielectric-dependent PBE0, 6 runs (114 atoms): 584 to 788 s each on 16 vCPUs (Intel Xeon).", "melt and quench of the insulator on the channel with PET-MAD, 10 runs (291 atoms): 1,338 to 1,993 s each on 16 vCPUs (AMD EPYC).", "r²SCAN relaxation of the stack in our DFT code, 10 runs (381 atoms): 588 to 1,429 s each on 16 vCPUs (Intel Xeon)."]}